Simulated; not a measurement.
{"formula": "CsKTcF6", "space_group": "P-31c", "property": "refractive index and optical absorption", "method": {"name": "r²SCAN by independent particles, moved to HSE06's gap, without excitons, local fields, phonons or spin–orbit coupling", "program": "dft", "known_error": "We have no test on magnets, and in our tests on 54 other crystals with direct gaps over 1.2 eV, it missed the refractive index measured below the gap by 3% on average."}, "notes": ["In a magnet one shift for all transitions is crude, and those within an ion's own shell, which colour many such crystals, are missing.", "The onsets share the error of HSE06's gap. In our one test on a magnet of a 4d or 5d metal HSE06's gap was about 2 eV wider than the measured one, and in 44 magnetic insulators of 3d metals it missed by 0.7 eV on average.", "The remaining notes are on the crystal's structure and ground state.", "r²SCAN can choose the wrong magnetic order, or give one to a crystal that really has none."], "caution": "The crystal's structure or ground state is in some doubt; see the notes after the results.", "structure": {"cell": {"a": 6.364, "c": 11.454}, "sites": [["Cs", "2b", 0, 0, 0], ["K", "2c", "1/3", "2/3", 0.25], ["Tc", "2d", "2/3", "1/3", 0.25], ["F", "12i", 0.0792, 0.4168, 0.6539]], "relaxed_in": "r²SCAN", "starting_structure": "a calculated one from the Alexandria database"}, "values": {"refractive_index_at_long_wavelengths": 1.43, "electronic_permittivity": 2.06, "refractive_index_at_589_nm": 1.44, "refractive_index_at_589_nm_by_polarisation": {"across c": 1.45, "along c": 1.44}, "birefringence_at_long_wavelengths": 0.009, "birefringence_at_589_nm": 0.01, "abbe_number": 62, "onset_of_direct_absorption_at_1_per_μm_eV": 7.35, "onset_above_band_gap_eV": 2.81, "onset_of_direct_absorption_at_10_per_μm_eV": 7.73, "direct_absorption_at_589_nm_per_μm": 0, "efficiency_of_an_ideal_solar_cell_0.5_μm_thick_by_direct_absorption_percent": 0.0}, "ground_state": {"method": "r²SCAN", "program": "dft", "energy_above_hull_meV_per_atom": 42, "magnetic_order": "ferromagnetic", "kind_of_order_is_decided_in_this_method": false}, "notes_on_the_results": {"notes": ["Every transition is moved up by 1.62 eV, which makes the least direct gap 5.93 eV, as in HSE06. The band gap in HSE06 is 4.54 eV, and without a phonon or the flip of a spin nothing is absorbed between the two.", "The transition across r²SCAN's least direct gap, at M, is forbidden or nearly so: its Kane energy 2|p|²/m is under 0.01 eV. The first transition at that point whose mean Kane energy is 1 eV or more lies 1.87 eV higher.", "Direct absorption that is under 1 per μm, but can still matter in a thick piece, begins at the least direct gap of 5.93 eV.", "Up to 13 eV, the mean ε₂, smoothed by 0.1 eV, has 6 peaks, of which the lowest in energy and the most prominent are 4.0 at 7.9 eV, 2.5 at 9.5 eV, 4.9 at 10.2 eV and 3.4 at 11.1 eV.", "The remaining notes are on the crystal's structure and ground state.", "The magnetic order is undecided, since the lowest states are too close to rank with confidence.", "Without a U, the gap in r²SCAN of a compound with moments on an open d shell can be several times too narrow."]}, "run_times": {"this_property": ["HSE06 single point with band energies (18 atoms, 32 k-points, bands at 1 k-point, spin-polarised): 29 s on 16 vCPUs (Intel Xeon).", "r²SCAN single point with independent-particle optics (18 atoms, 144 k-points, 164 bands, k·p interpolation between the k-points, spin-polarised): 42 s on 16 vCPUs (Intel Xeon).", "r²SCAN single point with independent-particle optics (18 atoms, 144 k-points, 1 k-point for the optics, 49 empty bands, spin-polarised): 41 s on 16 vCPUs (Intel Xeon).", "Together these used 30 vCPU-minutes."]}}